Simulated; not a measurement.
{"formula": "Ni3GeSe2S2", "space_group": "C2", "property": "orbital make-up of the electronic states", "method": {"name": "r²SCAN, with Löwdin's projections of the states", "program": "our DFT code", "known_error": "In our tests on 61 crystals, our DFT code and VASP agreed within 0.05 eV on a centre and 1 point on a share nine times in ten, but another choice of orbitals often changes a share by 10 to 60% of itself, and typically moves a centre by 0.1 eV, or by 0.3 for an early metal's d and 0.7 for a metal's p."}, "notes": ["Our DFT code projects the states on free atoms' orbitals, made orthogonal by Löwdin's method, and our own script averages over energy, so counts and shares are approximate.", "A shell's centre is the mean energy of the middle 80% of its filled states, over all its element's atoms, and its marks are the means around their 10% and 90% points. Its count includes its share of the bonds, so a formally empty shell has one too.", "The shares of the highest filled and the lowest empty state are means over any states that are degenerate with them. Those within 0.3 eV can differ, since a flatter band nearby can outweigh that state.", "The rest of the states lies in shells that aren't named, such as most elements' outer s, or in no orbital, as between the atoms. Most metals' empty p shells aren't projected on, so their neighbours' counts and shares take in part of that weight.", "These states are calculated without spin–orbit coupling, which would split Se 4p.", "The remaining notes are on the crystal's structure and ground state.", "r²SCAN's large moments can open a gap in a chalcogenide or pnictide of Fe, Co or Ni that is really a metal, as FeSe is, though a real gap may also be over twice as wide.", "r²SCAN can choose the wrong magnetic order, or give one to a crystal that really has none."], "values": {"filled_shells": {"Ni 3d": {"electrons_per_atom": 8.7, "centre_eV": -2.12, "lower_mark_eV": -4.4, "upper_mark_eV": -0.7}, "Ge 4s": {"electrons_per_atom": 1.4, "centre_eV": -9.95, "lower_mark_eV": -15.4, "upper_mark_eV": -3.4}, "Ge 4p": {"electrons_per_atom": 2.2, "centre_eV": null, "lower_mark_eV": null, "upper_mark_eV": -1.6}, "Se 4p": {"electrons_per_atom": 4.6, "centre_eV": -4.19, "lower_mark_eV": -6.5, "upper_mark_eV": -1.3}, "S 3p": {"electrons_per_atom": 4.7, "centre_eV": -4.86, "lower_mark_eV": -6.9, "upper_mark_eV": -1.4}}, "shares_within_0.3_eV_of_the_valence_band_top_percent": {"Ni 3d": 66, "Se 4p": 14, "S 3p": 12, "Ge 4p": 1, "Ge 4s": 1, "the rest": 6}, "shares_within_0.3_eV_of_the_conduction_band_bottom_percent": {"Ni 3d": 72, "Se 4p": 11, "S 3p": 8, "Ge 4p": 2, "Ge 4s": 1, "the rest": 6}, "shares_of_the_highest_filled_state_percent": {"Ni 3d": 61, "Se 4p": 19, "S 3p": 10, "Ge 4s": 2, "Ge 4p": 1, "the rest": 7}, "shares_of_the_lowest_empty_state_percent": {"Ni 3d": 71, "S 3p": 10, "Se 4p": 8, "Ge 4p": 4, "the rest": 7}}, "structure": {"cell": {"a": 11.891, "b": 5.171, "c": 5.372, "beta": 115.61}, "sites": [["Ni", "2a", 0, 0, 0], ["Ni", "4c", 0.2483, 0.4447, 0.2158], ["Ge", "2b", 0, 0.4591, 0.5], ["Se", "4c", 0.1311, 0.7249, 0.3631], ["S", "4c", 0.1257, 0.2086, 0.8657]], "relaxed_in": "r²SCAN", "starting_structure": "a calculated one from the Open Quantum Materials Database"}, "ground_state": {"method": "r²SCAN", "program": "our DFT code", "energy_above_hull_meV_per_atom": 84, "magnetic_order": "antiferromagnetic"}, "notes_on_the_results": {"notes": ["Part of Ge 4p lies far down, among the s bands, which pull its lower mark down to −14.4 eV, and can pull its centre too, which comes out at −6.54 eV, so neither is given as a value.", "Energies are from the valence-band top, and states are counted down to −12 eV, or −17 for Ge 4s, Ge 4p, Se 4p and S 3p. A shell may have gaps between its marks, so its centre is a mean and needn't be a level. Weight in a distant band can pull a mark far out, and the centre too."]}, "run_times": {"this_property": ["Our DFT code, r²SCAN single point with density of states (16 atoms, 7×7×7 k-mesh, 12×12×12 k-mesh for the density of states, spin-polarised): 9.6 min on 16 vCPUs (AMD EPYC)."]}}